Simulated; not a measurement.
{"formula": "SrRh2Ge2", "space_group": "I4/mmm", "property": "Bader charges", "method": {"name": "r²SCAN, with Bader's analysis of the density", "program": "our DFT code", "known_error": "In our tests on over 100 crystals, our DFT code's and VASP's mean charges of an element differed by 0.01 e in the median, and by about 0.3 e at most, in perchlorates, where our DFT code's match a calculation with all the electrons."}, "notes": ["A Bader charge is not an oxidation state: in a salt it's usually smaller, and in an alloy it also counts how the atoms share the space.", "Our own script averages the atoms' charges, and gives any maximum of the density on a bond between two like atoms of a non-metal or metalloid to those atoms.", "Electrons between the atoms, as in an electride, count as an atom's unless the density has a maximum there."], "structure": {"cell": {"a": 4.19, "c": 10.864}, "sites": [["Sr", "2a", 0, 0, 0], ["Rh", "4d", 0, 0.5, 0.25], ["Ge", "4e", 0, 0, 0.3664]], "relaxed_in": "r²SCAN", "starting_structure": "a calculated one from the Materials Project"}, "values": {"mean_charges_e": {"Sr": 1.41, "Rh": -0.61, "Ge": -0.1}, "mean_basin_volumes_Å3": {"Sr": 17.9, "Rh": 19.8, "Ge": 19.0}}, "ground_state": {"method": "r²SCAN", "program": "our DFT code", "energy_above_hull_meV_per_atom": 0, "magnetic_order": "none"}, "run_times": {"this_property": ["Our DFT code, r²SCAN single point with Bader charges (5 atoms, 864 k-points): 11 s on 4 vCPUs (AMD EPYC)."]}}